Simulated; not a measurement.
{"formula": "Ca2Au3GaGe4", "space_group": "P-4m2", "property": "Bader charges", "method": {"name": "r²SCAN, with Bader's analysis of the density", "program": "our DFT code", "known_error": "In our tests on over 100 crystals, our DFT code's and VASP's mean charges of an element differed by 0.01 e in the median, and by about 0.3 e at most, in perchlorates, where our DFT code's match a calculation with all the electrons."}, "notes": ["Sites are numbered by element in the order of the structure's list, and are given only where an element's atoms differ by 0.05 e or more.", "A Bader charge is not an oxidation state: in a salt it's usually smaller, and in an alloy it also counts how the atoms share the space.", "Our own script averages the atoms' charges, and gives any maximum of the density on a bond between two like atoms of a non-metal or metalloid to those atoms.", "Electrons between the atoms, as in an electride, count as an atom's unless the density has a maximum there.", "The values leave out spin–orbit coupling."], "values": {"mean_charges_e": {"Ca": 1.46, "Au": -0.97, "Ga": 0.26, "Ge": -0.07}, "charges_of_unlike_sites_e": {"Au1": -0.83, "Au2": -1.04, "Ge1": 0.14, "Ge2": 0.14, "Ge3": -0.27}, "mean_basin_volumes_Å3": {"Ca": 14.4, "Au": 25.9, "Ga": 17.2, "Ge": 19.8}}, "structure": {"cell": {"a": 4.244, "c": 11.27}, "sites": [["Ca", "2g", 0, 0.5, 0.2471], ["Au", "1a", 0, 0, 0], ["Au", "2g", 0, 0.5, 0.6428], ["Ga", "1b", 0.5, 0.5, 0], ["Ge", "1c", 0.5, 0.5, 0.5], ["Ge", "1d", 0, 0, 0.5], ["Ge", "2g", 0, 0.5, 0.8626]], "relaxed_in": "r²SCAN", "starting_structure": "a calculated one from the Alexandria database"}, "ground_state": {"method": "r²SCAN", "program": "our DFT code", "energy_above_hull_meV_per_atom": 76, "magnetic_order": "none"}, "run_times": {"this_property": ["Our DFT code, r²SCAN single point with Bader charges (10 atoms, 432 k-points): 57 s on 4 vCPUs (Intel Xeon)."]}}